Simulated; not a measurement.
{"formula": "NbCrAl", "space_group": "Amm2", "property": "relaxed structure and formation energy", "method": {"name": "r²SCAN", "program": "dft", "known_error": "On magnetic metals in our tests, it missed measured formation enthalpies by 0.08 eV per atom and volumes by 2% on average. Its competing phases and elements may have used any of our builds. Put on one zero, their energies agreed within 0.13 meV per atom in nine of ten, but about one magnetic run in fifty ended in another state."}, "notes": ["A learned potential took the relaxation's first steps, and DFT finished it. No distortion of lower symmetry was looked for, except any that an order of spins or orbitals brings, so the crystal may be unstable against one.", "The hull is built from a list of measured and predicted phases of these elements, in the same method. Most of those were relaxed by a learned potential and then loosely by DFT, which in a few left the potential's cell as it was.", "In our tests the cohesive energies of 22 transition metals missed by 0.4 eV per atom on average, and a compound carries its elements' errors in proportion.", "The states at the Fermi level are averaged over about 0.1 eV.", "A label such as Nb1 counts that element's sites, in the structure's order.", "The formation energy is relative to bcc Nb, antiferromagnetic bcc Cr and fcc Al.", "Our list of phases has no other structure of this formula, so none was compared.", "The relaxed crystal is itself among the listed phases, one from the Materials Project.", "r²SCAN puts the magnetic metals Cr, Fe and Co too low in energy beside many of their compounds, so one that has been made can seem unstable, most of all where that element is among its competing phases. In our tests, the formation energies of CoSb, Co₂P, Zr₂Co, HfCo₂, FeGe, FeSi and Cr₃Si lay about 0.1 to 0.2 eV per atom above measured ones, but those of Pt's alloys with Cr or Fe (CrPt₃, FePt, FePt₃ and Fe₃Pt) lay about as far below.", "r²SCAN can give a metal moments that are too large, or that the real one lacks, and can choose the wrong order.", "r²SCAN's large moments on Cr made several metals' volumes over 5% too large in our tests."], "caution": "Some of these results are doubtful; see the notes after them.", "values": {"formation_energy_eV_per_atom": -0.158, "energy_above_hull_meV_per_atom": 110, "cohesive_energy_eV_per_atom": 4.66, "band_gap_eV": 0.0, "states_at_fermi_level_per_eV_per_atom": 0.46, "unenhanced_sommerfeld_coefficient_mJ_per_K2_per_mol_of_atoms": 1.09, "density_g_per_cm3": 6.25, "volume_Å3_per_atom": 15.21, "magnetic_order": "antiferromagnetic", "kind_of_order_is_decided_in_this_method": true, "net_moment_μB_per_formula_unit": 0.0, "dimensions_of_bonding": 3, "is_polar": true, "nearest_neighbours_Å": {"Cr–Cr": 2.32, "Cr–Al": 2.46, "Nb–Cr": 2.87, "Nb–Al": 2.89}, "neighbours": {"Nb1": "5 Al (1 at 2.89, 2 at 2.97 and 2 at 2.99 Å), 7 Cr at 2.94 to 3.00 Å and 4 Nb (1 at 3.05 and 3 at 3.08 Å)", "Nb2": "5 Cr (2 at 2.87, 1 at 2.93 and 2 at 3.01 Å), 7 Al at 2.92 to 3.00 Å and 4 Nb (1 at 3.05, 2 at 3.08 and 1 at 3.28 Å)", "Cr1 and Cr3": "4 Cr at 2.32 to 2.72 Å, 2 Al at 2.51 to 2.55 Å and 6 Nb at 2.87 to 2.96 Å [icosahedron]", "Cr2": "6 Al (2 at 2.46 and 4 at 2.56 Å) and 6 Nb (2 at 3.00 and 4 at 3.01 Å) [icosahedron]", "Al1": "4 Cr (1 at 2.51, 2 at 2.55 and 1 at 2.56 Å), 2 Al at 2.62 Å and 6 Nb at 2.89 to 2.98 Å [icosahedron]", "Al2": "2 Cr at 2.46 and 2.56 Å, 4 Al (1 at 2.46, 1 at 2.58 and 2 at 2.62 Å) and 6 Nb (4 at 2.99 and 2 at 3.00 Å) [icosahedron]"}, "lowest_mixture_of_other_formulas": [{"formula": "Nb2Al", "space_group": "P4_2/mnm", "share_of_atoms": 0.45, "formation_energy_eV_per_atom": -0.349, "structure_is_from": "the Materials Project"}, {"formula": "Cr4Al", "space_group": "I4/m", "share_of_atoms": 0.417, "formation_energy_eV_per_atom": -0.113, "structure_is_from": "Alexandria"}, {"formula": "NbAl3", "space_group": "I4/mmm", "share_of_atoms": 0.133, "formation_energy_eV_per_atom": -0.481, "structure_is_from": "the Materials Project"}], "energy_above_that_mixture_meV_per_atom": 110}, "structure": {"cell": {"a": 8.344, "b": 5.044, "c": 8.675}, "sites": [["Nb", "4c", 0.1847, 0, 0], ["Nb", "4c", 0.3037, 0, 0.3326], ["Cr", "2a", 0, 0, 0.5025], ["Cr", "2b", 0.5, 0, 0.8346], ["Cr", "4d", 0, 0.2304, 0.2556], ["Al", "4c", 0.2441, 0, 0.6718], ["Al", "4e", 0.5, 0.2442, 0.08]], "relaxed_in": "r²SCAN", "before_relaxation": {"source": "a calculated one from the Materials Project", "space_group": "Amm2", "cell": {"a": 8.355, "b": 4.996, "c": 8.597}, "sites": [["Nb", "4c", 0.1813, 0, 0], ["Nb", "4c", 0.3086, 0, 0.3322], ["Cr", "2a", 0, 0, 0.4965], ["Cr", "2b", 0.5, 0, 0.8347], ["Cr", "4d", 0, 0.239, 0.2586], ["Al", "4c", 0.2445, 0, 0.673], ["Al", "4e", 0.5, 0.2451, 0.0806]]}}, "notes_on_the_results": {"notes": ["In its magnetic order, a distortion strains the crystal by up to 0.4% and shifts atoms by up to 0.03 Å, which is averaged out in the structure that is given."]}, "run_times": {"relaxation_and_ground_state": ["The learned potential PET-OMat, first guess at the structure, which DFT may not use (12 atoms): 8 s on 4 vCPUs (AMD EPYC).", "r²SCAN single point (12 atoms, 48 k-points, spin-polarised): 38 s on 4 vCPUs (AMD EPYC 9R45).", "r²SCAN single point, 3 runs (spin-polarised, light settings): from 26 s (12 atoms, 256 k-points) to 69 s (24 atoms, 128 k-points) on 16 vCPUs (AMD EPYC), summing to 2.7 min.", "r²SCAN relaxation (12 atoms, 256 k-points, spin-polarised, 6 steps): 6 s on one H100 GPU.", "r²SCAN single point (12 atoms, 256 k-points, light settings): 16 s on 4 vCPUs (AMD EPYC).", "r²SCAN single point, 24 runs (spin-polarised): from 12 s (12 atoms, 256 k-points, light settings) to 4.7 min (24 atoms, 128 k-points, light settings) on 16 vCPUs (AMD EPYC), summing to 20 min.", "r²SCAN single point, 2 runs (12 atoms, spin-polarised): 84 s (500 k-points) and 94 s (480 k-points) on 4 vCPUs (Intel Xeon 6975P-C).", "r²SCAN relaxation, 6 runs (spin-polarised): from 33 s (24 atoms, 120 k-points, 5 steps) to 4.4 min (24 atoms, 108 k-points, 13 steps) on 16 vCPUs (AMD EPYC), summing to 11 min.", "r²SCAN single point with band energies (24 atoms, 240 k-points, bands at 198 k-points, spin-polarised): 2.3 min on 16 vCPUs (AMD EPYC).", "Together these used 9.8 vCPU-hours and 6 s of an H100."]}}